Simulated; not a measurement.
{"formula": "Na3Ni2PtO6", "space_group": "C2/m", "property": "plasma frequency and Fermi velocity", "method": {"name": "r²SCAN+U (U = 2.4 eV on Ni)", "program": "The DFT code and BoltzTraP2 26.3.1", "known_error": "In our tests on 28 metals, its plasma frequencies missed the measured ones by 13% in the median and were mostly too high, most of all in the magnets Fe and FeSn, at 1.7 and 2.6 times the measured."}, "notes": ["BoltzTraP2 interpolated the bands from 1241 irreducible k-points. The sums over the Fermi surface are at 300 K, without spin–orbit coupling. The plasma frequency is Drude's, unscreened. All electrons are taken to have one mean free path λ, which isn't calculated. Correlations that make electrons heavier are left out.", "These figures depend on the U, and this method can leave a real Mott insulator metallic.", "These are the figures of the magnetic order that is given, and can change much with that order.", "The remaining notes are on the crystal's structure and ground state.", "r²SCAN+U can choose the wrong magnetic order, or give one to a crystal that really has none."], "caution": "The crystal's structure or ground state is in some doubt; see the notes after the results.", "structure": {"cell": {"a": 5.29, "b": 9.158, "c": 5.495, "beta": 108.81}, "sites": [["Na", "2a", 0, 0, 0], ["Na", "4g", 0, 0.3295, 0], ["Ni", "4h", 0, 0.1667, 0.5], ["Pt", "2d", 0, 0.5, 0.5], ["O", "4i", 0.2424, 0, 0.7016], ["O", "8j", 0.2299, 0.3371, 0.7022]], "relaxed_in": "r²SCAN+U (U = 2.4 eV on Ni)", "starting_structure": "a calculated one from the Alexandria database"}, "values": {"plasma_frequency_eV": 1.32, "rms_fermi_velocity_1e5_m_per_s": 1.09, "resistivity_times_mean_free_path_1e-16_ohm_m2": 32.9, "lowest_plasma_frequency_eV": 0.94, "highest_plasma_frequency_eV": 1.5, "resistivity_times_mean_free_path_along_best_axis_1e-16_ohm_m2": 26.3, "resistivity_times_mean_free_path_along_worst_axis_1e-16_ohm_m2": 56.0, "spin_polarisation_of_current_percent": 100}, "ground_state": {"method": "r²SCAN+U", "program": "dft", "energy_above_hull_meV_per_atom": 0, "magnetic_order": "ferromagnetic"}, "notes_on_the_results": {"notes": ["The plasma frequency is 1.50 eV along b, 1.47 at 7° from a and 0.94 at 7° from the normal to the ab plane, with a root mean square of 1.32.", "The resistivity times λ is 26.3 × 10⁻¹⁶ Ω m² along b, 28.3 at 7° from a and 56.0 at 7° from the normal to the ab plane, with a harmonic mean of 32.9.", "The mean plasma frequency is 1.32 eV for the majority spin and 0.00 eV for the minority spin, which add in squares. In these sums the two spins have 0.60 and 0.00 states per eV and atom. With one relaxation time, the current's spin polarisation is 100%, in favour of the majority spin.", "The remaining notes are on the crystal's structure and ground state.", "The ground state's Fermi level lies about 0.2 eV below a gap of about 2.4 eV, with 1 hole between them for every 12 atoms.", "The crystal comes out as a metal with its U, which suits insulators: a U favours moments, and an order of charges or orbitals that would open a gap can be missed."]}, "run_times": {"this_property": ["r²SCAN+U single point with band energies, 6 runs (12 atoms, 800 k-points, spin-polarised): from 19 s (bands at 464 k-points) to 73 s (bands at 621 k-points) on 16 vCPUs, summing to 4.9 min.", "BoltzTraP2, band interpolation and Boltzmann transport, 3 runs (12 atoms, 5 bands): from 3 s (165 irreducible k-points) to 8 s (1,241 irreducible k-points) on 4 vCPUs (Intel Xeon), summing to 14 s.", "Together these used 80 vCPU-minutes."]}}